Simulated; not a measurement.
{"formula": "Sc3InS6", "space_group": "R3", "property": "point defect", "of": {"defect": "Sm on In's site"}, "method": {"name": "r²SCAN supercell at one k-point, searched from several starting structures in PBEsol, corrected for its size, and set against HSE06's band edges, with the 4f electrons of Sm held in the core, as many as Sm³⁺ has", "program": "VASP 6.6.1, with our DFT code for the band edges and the permittivity, and pydefect 0.10.1 for the correction", "known_error": "This sort of defect wasn't checked systematically, but donors' levels deeper than 0.1 eV were 0.4 eV from measured ones on average, and anion vacancies' 0.6 eV; any level at which the 4f shell of Sm gains or loses an electron is missing, and so is any charge that needs one; formation energies were 0.5 eV off for Schottky and Frenkel pairs, nearly all in halides, and a like calculation of neutral oxygen vacancies was 0.8 eV off."}, "notes": ["Charges from +2 to −2 were calculated, in a supercell of 50 atoms whose images lie 9.5 Å apart. There, at one mean-value k-point, away from Γ, VASP relaxed 17 defect structures with PBEsol, and then, with r²SCAN, the best at each charge that the defect held. A relaxation stops, often at its first step in the second functional, once it is predicted to gain under 4 meV more in the first or 8 meV in the second, and that gain is counted. One that runs out of steps may have up to 50 meV left. The size correction (after Kumagai and Oba) uses a static permittivity of 20 to 23 by axis.", "The 4f electrons of Sm are held in the core, so any band edge, level or trapping that they would bring is left out.", "An electron that might trap itself beside it wasn't sought. Only the nearest neighbours are listed, so longer bonds may be left out. HSE06 often makes so wide a gap too narrow, by a few tenths of an eV or, in the widest, by over 2 eV, so levels may lie further from one edge or both than is given, and one just inside the true gap may be missed. The edges' error also passes into the formation energies of charged states, and of those with a shallow or localised carrier.", "The remaining notes are on the crystal's structure and ground state.", "The gap in r²SCAN is typically 20 to 30% too narrow, by our tests."], "caution": "Some of these results are doubtful; see the notes after them.", "structure": {"cell": {"a": 6.495, "c": 17.626}, "sites": [["Sc", "3a", 0, 0, 0], ["Sc", "3a", 0, 0, 0.1958], ["Sc", "3a", 0, 0, 0.5049], ["In", "3a", 0, 0, 0.7017], ["S", "9b", 0.0015, 0.69, 0.5972], ["S", "9b", 0.0107, 0.3102, 0.0975]], "relaxed_in": "r²SCAN", "starting_structure": "a calculated one from the Alexandria database"}, "values": {"host_band_gap_eV": 2.4, "stable_charges": [0], "transition_levels": [], "formation_energy_with_fermi_level_at_valence_band_top_eV": {"+2": 0.33, "0": 0.32}, "formation_energy_with_fermi_level_in_mid_gap_eV": 0.32, "growth_for_these_energies": {"favours_the_defect": "most", "chemical_potentials_from_elements_at_0_K_eV": {"Sm": -4.55, "In": -0.38}, "in_equilibrium_with": ["the phases into which the crystal would decompose, in its place", "solid In₂S₃ from the Materials Project", "solid Sc₂S₃ from the Materials Project", "solid SmScS₃ from the Materials Project"]}}, "ground_state": {"method": "r²SCAN", "program": "our DFT code", "energy_above_hull_meV_per_atom": 45, "magnetic_order": "none"}, "notes_on_the_results": {"notes": ["Aligned by the mean electrostatic potential, HSE06's valence-band top lies 0.33 eV below r²SCAN's, and its conduction-band bottom 0.28 eV above r²SCAN's, whose gap is 1.80 eV with the supercell's settings. Unless it is said below, a deep level stays put while those edges move, so its depth changes by that edge's shift.", "The defect is neutral at every Fermi level, with no level in the gap. No positive state was found to be stable in the gap (though +2 misses by only 0.01 eV).", "At a charge of 0, it has 6 S at 2.71 to 2.84 Å, where In had 6 S at 2.56 to 2.73 Å.", "At a charge of +2 it or the atoms near it can rearrange, but the best such structure that was found misses being stable by 0.01 eV where it comes nearest: it has 6 S at 2.62 to 2.94 Å, where In had 6 S at 2.56 to 2.73 Å, and lies 0.4 Å off the site, and one S atom has moved 1.1 Å off its site, and two S have formed a bond of 2.10 Å.", "The competing phases have Sm only as trivalent, so a real phase with another valence could raise the defect's least cost. These energies put the crystal 45 meV per atom above its competing phases of other formulas, so it is taken as level with them, which narrows the chemical potentials' range or fixes them."]}, "run_times": {"this_property": ["Our DFT code, r²SCAN single point (10 atoms, 50 k-points): 7 s on 4 vCPUs (Intel Xeon 6975P-C).", "Our DFT code, HSE06 single point with band energies (10 atoms, 50 k-points, bands at 2 k-points): 57 s on 16 vCPUs (AMD EPYC).", "Our DFT code, r²SCAN single point with band energies (10 atoms, 98 k-points, bands at 4 k-points): 12 s on 4 vCPUs (Intel Xeon Platinum 8259CL).", "Our DFT code, r²SCAN DFPT Γ-point phonons, permittivity and Born charges with their ground state (10 atoms, 81 k-points, further k-points of its own for the field's response): 5 s on one H100 GPU.", "pydefect, finite-size charge corrections, 18 runs: 2 to 4 s each on 4 vCPUs (AMD EPYC), summing to 41 s.", "Its runs, timed or not, include those on the perfect crystal, and any on an element, but not those behind its hull of competing phases."]}}